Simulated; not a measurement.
{"formula": "Cu3AsSe4", "space_group": "I-42m", "property": "electric field gradients and quadrupole couplings", "method": {"name": "r²SCAN", "program": "dft", "known_error": "In our tests on 74 crystals, 83 quadrupole couplings of various elements lay typically 10% from the measured ones, and within 25% four times in five, though small ones can be far off."}, "notes": ["The gradients are for atoms at rest. Vzz is the tensor's principal value of largest size. A coupling is the size of eQVzz/h, for the isotope's tabulated quadrupole moment Q (Stone, IAEA, INDC(NDS)-0833, 2021). A site's number counts its element's sites in the structure's order.", "The remaining notes are on the crystal's structure and ground state.", "r²SCAN puts Cu's and Ag's filled d levels too high, so such a compound's gap is typically 0.6 to 1.1 eV too narrow, and can close."], "caution": "Some of these results are doubtful; see the notes after them.", "structure": {"cell": {"a": 5.567, "c": 11.045}, "sites": [["Cu", "2a", 0, 0, 0], ["Cu", "4d", 0, 0.5, 0.25], ["As", "2b", 0, 0, 0.5], ["Se", "8i", 0.2463, 0.2463, 0.1289]], "relaxed_in": "r²SCAN", "starting_structure": "a calculated one from the Materials Project"}, "values": {"sites": {"Cu1": {"Vzz_1e21_V_per_m2": 2.84, "asymmetry": 0.0, "Vzz_axis": "along c", "isotope": "63Cu", "quadrupole_coupling_size_MHz": 15.1, "highest_NQR_line_MHz": 7.56}, "Cu2": {"Vzz_1e21_V_per_m2": -1.77, "asymmetry": 0.0, "Vzz_axis": "along c", "isotope": "63Cu", "quadrupole_coupling_size_MHz": 9.41, "highest_NQR_line_MHz": 4.71}, "As": {"Vzz_1e21_V_per_m2": 0.55, "asymmetry": 0.0, "isotope": "75As", "quadrupole_coupling_size_MHz": 4.14, "highest_NQR_line_MHz": 2.07}, "Se": {"Vzz_1e21_V_per_m2": 39.4, "asymmetry": 0.09}}}, "ground_state": {"method": "r²SCAN", "program": "dft", "energy_above_hull_meV_per_atom": 0, "magnetic_order": "none"}, "notes_on_the_results": {"notes": ["By Löwdin's projections, Cu1's d orbitals hold 9.76 electrons, and dxy + dx²−y² − (dxz + dyz)/2 − dz² is +0.04, with z along the axis of Vzz; Cu2's d orbitals hold 9.75 electrons, and dxy + dx²−y² − (dxz + dyz)/2 − dz² is −0.04, with z along the axis of Vzz. These counts move charge from anions to cations, so they compare only between sites with like neighbours, and to about 0.03 electron. A positive imbalance makes Vzz more positive, but uneven p orbitals, which aren't counted, often outweigh it.", "At As and Se, a coarser mesh of k-points may change the gradient by up to a quarter, or by 0.04 × 10²¹ V/m² where it is small.", "The remaining notes are on the crystal's structure and ground state.", "Learned potentials relaxed some other structures of this formula and put them higher, and DFT didn't calculate them, so one may still be lower."]}, "run_times": {"this_property": ["r²SCAN single point with electric field gradients (8 atoms, 2,304 k-points): 36 s on 16 vCPUs (Intel Xeon).", "r²SCAN single point with electric field gradients (8 atoms, 1,024 k-points): 26 s on 4 vCPUs (AMD EPYC).", "r²SCAN single point (8 atoms, 600 k-points): 45 s on 4 vCPUs (Intel Xeon).", "Together these used 14 vCPU-minutes."]}}